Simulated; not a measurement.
{"formula": "Fr2NaAl3F12", "space_group": "R-3m", "property": "band gap", "method": {"name": "HSE06, without phonons or spin–orbit coupling, but for the values that name the coupling", "program": "dft"}, "notes": ["The change that spin–orbit coupling makes to the gap is from HSE06 made self-consistent with it.", "The remaining notes are on the crystal's structure and ground state.", "Nearly all the compounds of Fr from which the hull is built are copies of like elements' compounds, so a missing competing phase is likelier than usual."], "structure": {"cell": {"a": 7.041, "c": 18.478}, "sites": [["Fr", "6c", 0, 0, 0.3784], ["Na", "3a", 0, 0, 0], ["Al", "9d", 0.5, 0, 0.5], ["F", "18h", 0.1246, 0.8754, 0.1742], ["F", "18h", 0.1519, 0.8481, 0.928]], "relaxed_in": "r²SCAN", "starting_structure": "a guess, made by putting other elements into another crystal's structure, with its cell estimated from like compounds, by learned potentials and a fit to DFT's volumes"}, "values": {"band_gap_eV": 9.09, "gap_type": "direct", "valence_top_at": "Γ", "conduction_bottom_at": "Γ", "least_direct_gap_eV": 9.09, "band_gap_with_spin_orbit_eV": 8.93, "least_direct_gap_with_spin_orbit_eV": 8.93}, "ground_state": {"method": "r²SCAN", "program": "dft", "energy_above_hull_meV_per_atom": 0, "band_gap_eV": 7.82, "band_gap_with_spin_orbit_eV": 7.76, "magnetic_order": "none"}, "notes_on_the_results": {"on_the_method": {"known_error": "In our tests on 19 halides to which it gave over 6 eV, HSE06 was 2 eV narrower than the measured gap on average."}}, "run_times": {"this_property": ["HSE06 single point with band energies (18 atoms, 25 k-points, bands at 4 k-points): 17 s on 16 vCPUs (AMD EPYC).", "HSE06 single point (18 atoms, 16 k-points): 6 s on 16 vCPUs (Intel Xeon).", "HSE06+SOC single point (18 atoms, 16 k-points): 85 s on 32 vCPUs (AMD EPYC).", "Together these used 51 vCPU-minutes."]}}